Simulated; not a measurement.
{"formula": "Sr6PN2F3", "space_group": "C2/m", "property": "band gap under pressure", "method": {"name": "r²SCAN, from cells of slightly less and more volume with the shape and atoms relaxed, at 0 K", "program": "dft", "known_error": "In our tests of r²SCAN on nine mostly stiff crystals without moments, the gap's dE/d ln V was on average 1.0 eV from the measured one and its dE/dP 7 meV per GPa, though a soft crystal's error per GPa can be many times that."}, "notes": ["The remaining notes are on the crystal's structure and ground state.", "The gap in r²SCAN is typically 20 to 30% too narrow, by our tests."], "caution": "Some of these results are doubtful; see the notes after them.", "values": {"gap_slope_with_pressure_meV_per_GPa": 194, "gap_slope_with_log_volume_eV": -5.0, "least_direct_gap_slope_with_log_volume_eV": -5.45, "hydrostatic_bulk_modulus_GPa": 25.8}, "structure": {"cell": {"a": 6.83, "b": 12.098, "c": 6.581, "beta": 106.78}, "sites": [["Sr", "4i", 0.3114, 0, 0.7759], ["Sr", "8j", 0.2442, 0.1848, 0.2261], ["P", "2a", 0, 0, 0], ["N", "4g", 0, 0.3345, 0], ["F", "2d", 0, 0.5, 0.5], ["F", "4h", 0, 0.1994, 0.5]], "relaxed_in": "r²SCAN", "starting_structure": "a calculated one from the Alexandria database"}, "ground_state": {"method": "r²SCAN", "program": "dft", "energy_above_hull_meV_per_atom": 91, "band_gap_eV": 1.45, "magnetic_order": "none"}, "notes_on_the_results": {"notes": ["With 2% less and more volume (steps of 0.02 in ln V), and the shape and atoms relaxed, the pressure changes by +0.51 and −0.52 GPa, which is a bulk modulus of 25.8 GPa. Each 1% of volume changes a by 0.09%, b by 0.37% and c by 0.25%, and the angles too.", "The r²SCAN gap changes by +102 meV when squeezed and by −98 meV when stretched, so dE/d ln V is −5.00 eV and dE/dP is 193.7 meV per GPa.", "The least direct gap changes by +111 meV when squeezed and by −107 meV when stretched, so its dE/d ln V is −5.45 eV and its dE/dP is 211.3 meV per GPa.", "Its elastic constants didn't settle whether the structure is mechanically stable, and these results are for it with its symmetry kept."]}, "run_times": {"this_property": ["r²SCAN relaxation in a fixed cell, 9 runs (12 atoms, 160 k-points): from 10 s (3 steps) to 32 s (4 steps) on 16 vCPUs, summing to 2.5 min.", "r²SCAN single point with band energies, 3 runs (12 atoms, 36 k-points, bands at 44 k-points): 15 to 17 s each on 4 vCPUs (AMD EPYC), summing to 48 s.", "Together these used 43 vCPU-minutes."]}}